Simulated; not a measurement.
{"formula": "Rb3K3FeBr8", "space_group": "C2/m", "property": "band gap", "method": {"name": "HSE06, without phonons or spin–orbit coupling", "program": "dft", "known_error": "In our tests on 44 magnetic insulators of 3d metals, HSE06 missed the measured gap, mostly an edge of absorption, by 0.7 eV on average, and was usually too wide."}, "notes": ["Excitations within a partly filled d shell can absorb light far below this gap.", "Coordinates of k are in the reciprocal axes of the conventional cell.", "The remaining notes are on the crystal's structure and ground state.", "r²SCAN+U+rVV10 can choose the wrong magnetic order, or give one to a crystal that really has none.", "With a U, an order of the d orbitals can distort a crystal far more than it really does."], "caution": "The crystal's structure or ground state is in some doubt; see the notes after the results.", "values": {"band_gap_eV": 3.85, "gap_type": "direct", "valence_top_at": "zone-boundary point k = (1, 0, 0)", "conduction_bottom_at": "zone-boundary point k = (1, 0, 0)", "least_direct_gap_eV": 3.85, "sizes_of_the_largest_moments_within_atomic_spheres_μB": {"Fe": 3.69}}, "structure": {"cell": {"a": 15.93, "b": 9.209, "c": 9.401, "beta": 124.27}, "sites": [["Rb", "2a", 0, 0, 0], ["Rb", "4e", 0.25, 0.25, 0], ["K", "2d", 0, 0.5, 0.5], ["K", "4f", 0.25, 0.25, 0.5], ["Fe", "2c", 0, 0, 0.5], ["Br", "4i", 0.2074, 0, 0.7004], ["Br", "4i", 0.2547, 0, 0.2639], ["Br", "8j", 0.0034, 0.2083, 0.3026]], "relaxed_in": "r²SCAN+U+rVV10 (U = 2.5 eV on Fe)", "starting_structure": "a calculated one from the Alexandria database"}, "ground_state": {"method": "r²SCAN+U+rVV10", "program": "dft", "energy_above_hull_meV_per_atom": 39, "band_gap_eV": 3.19, "magnetic_order": "ferromagnetic", "kind_of_order_is_decided_in_this_method": false}, "notes_on_the_results": {"notes": ["Both edges belong to the minority spin.", "The remaining notes are on the crystal's structure and ground state.", "The crystal's structure is within 0.1 Å of space group R-3m.", "The crystal's relaxation began in space group R-3m with 15 atoms in the primitive cell, and didn't keep that symmetry.", "The magnetic order is undecided, since the lowest states are too close to rank with confidence. The spins lie 9.2 Å or more apart and hardly couple, so they would be paramagnetic at all but the lowest temperatures."]}, "run_times": {"this_property": ["HSE06 single point (15 atoms, 2×2×2 k-mesh, spin-polarised): 47 s on 16 vCPUs (Intel Xeon)."]}}